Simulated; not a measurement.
{"step": "Co(iPr-amd)2* → Co(CH3CH(CH3)NC(CH3)NC(CH3)CH3)(iPr-amd)* + H*", "covered_by": "Cl*, 8 in the cell, or 5.1 a nm²", "abbreviations": {"iPr-amd": "N,N'-diisopropylacetamidinate, C8H17N2"}, "face": "CoSi(100)", "about": "Part of a network of reactions for the thermal atomic layer deposition of CoSi on itself. The slab was cut from the crystal at rev-vdW-DF2's lattice (a = 4.419 Å), and is 7.5 Å thick, with its lowest 50% of atoms held and Co and Si outermost. In rev-vdW-DF2 it had the lowest surface energy, by only 1 to 3%, of 29 endings of 6 low-index faces that aren't polar, each in its smallest cell, at chemical potentials midway between those of the film's equilibria with its two neighbouring solids. In rev-vdW-DF2's tests of this slab with Cl, CO and an adatom, a finer k-mesh than the energies' moved an energy of adsorption by up to 0.008 eV (0.5%), a wider cell (where the site was the same) by 0.005 eV (0.3%), and more held layers by 0.01 eV (0.7%), where the percentages are of those energies' mean size. The clean slab has no moment in rev-vdW-DF2, but r²SCAN+rVV10 has a magnetic state that is 20 meV an atom lower, which isn't used.", "method": "Plane-wave PAW DFT in our DFT code. rev-vdW-DF2 made the structures and vibrations, from starts that learned potentials proposed, and r²SCAN+rVV10, optB88-vdW and RPBE are single points on those structures. optB88-vdW is close kin to rev-vdW-DF2, so their agreement shows little. RPBE has no dispersion, so it binds large fragments too weakly, to the slab and to each other. A star marks what is adsorbed. Energies are electronic, with no zero-point energy unless they say so. PET-MAD ran with D3 dispersion. The slab is Co64Si64, with its lowest 64 atoms held, in a cell of 1.56 nm² by 27.5 Å, with a dipole correction. Its k-mesh is 2×2 shifted for structures and 2×2 shifted for energies, which are extrapolated from a Gaussian smearing of 0.2 eV. Each energy had a search for lower electronic states. rev-vdW-DF2's also tested for a magnet, and the other methods have spin only where it found one. In a bond or a structure the slab's atoms are marked (s) and the layer's (l), and z is from the slab's highest atom under the layer alone. Atoms count as bonded within 1.22 times the sum of their covalent radii plus 0.1 Å, and hollows of different stacking aren't told apart. Wavenumbers are with the slab held still, so by the reduced mass the stretch of a bond to one of its atoms is too low, by up to about half where that atom is much the lighter. The layer is held still too, so the stretch of a heavy atom's bond to one of its light atoms can be several times too low. The layer's copies are spectators, and whatever the equation names is added to them. Every structure has that same count, which stay whole on the slab but are arranged anew, and its energy is taken against the layer alone, as its own search arranged it, which needn't be the lowest way. What is added can squeeze the spectators into the rest of a small cell, which can cost more than on a wide face at this coverage. Only a metal atom that is added, bare or in a complex, may bond to spectators, and not if one of its ligands is their like. Any other bond to one counts as another species, and so as another step. Whether such a layer would form, or last at a process's temperature, isn't tested here. Each reactant and product is at its lowest found, in a cell of its own with the whole layer. But Co(iPr-amd)2* was sought by landing the free molecule, so a lower form may lie behind a barrier. A path may pass through such a form, and the values still count from the given one.", "the_layer_alone_in_rev-vdW-DF2": {"copies_by_their_bonds": {"Cl to 1 Co and 1 Si": 8}}, "search": "The learned potential PET-MAD began 18 scans and 40 guesses with the bonds half made, tried tops in 80 further arrangements of the spectators, and refined the lowest. DFT tried 3 of its lowest paths, and a lower one may exist. Moves between sites, of the spectators too, are taken to be faster than the step.", "known_errors": ["Against 15 barriers of small molecules on Ru, Rh, Ir and NiAl, derived from measurements (three are those of functionals that match molecular beams, one of them RPBE), the mean absolute error was 0.41 eV (46% of the mean size) in rev-vdW-DF2, 0.50 (55%) in r²SCAN+rVV10, 0.35 (39%) in optB88-vdW and 0.16 (18%) in RPBE. On average rev-vdW-DF2 put the 7 from the gas 0.56 eV (77%) too low, the 5 splittings on the surface 0.29 eV (31%) too low and the 3 recombinations 0.28 eV (22%) too high. In rev-vdW-DF2, 29 differences between them of over 0.2 eV (0.87 on average) were 58% off, and 86% had the right sign. So rev-vdW-DF2 missed our pass mark (0.2 eV and 25%, with differences under 50% off and 85% right in sign). RPBE met it. Trends between faces are barely tested. No measured case had a halogen, a precursor or a large ligand, or was on Mo or a silicide.", "In all 26 whole reactions that were checked against tabulated enthalpies (of metal halides, carbonyls and RuO₄), all four methods put the way from the gaseous precursor to the film too far uphill, by a mean 1.6 to 1.9 eV a molecule (47% to 57% of the mean size). Their spread doesn't show this error, and how it's shared among the steps is unknown.", "That check is of clean faces. Among spectators only two values were checked, water's binding among O on Ru and CO's barrier to burning among O on Rh (with 0.44 of a layer, against the measured 0.5), and the mean absolute error was 0.18 eV (20% of the mean size) in rev-vdW-DF2, 0.33 (37%) in r²SCAN+rVV10, 0.18 (21%) in optB88-vdW and 0.27 (30%) in RPBE. These are too few for a pass.", "A lower arrangement may exist. A fragment that is no step's reactant has seldom had such a start.", "Of 161 random states and tops on covered faces, a search twice as long from another seed found one lower by over 0.1 eV for 29 (18%), by 1.12 eV at most, and only a higher one for 25. It found one for 1 of the 2 that had none.", "In 14 random cases with no spin in the narrower cells, VASP's r²SCAN+rVV10 gave the saddles' heights over their two ends within 0.008 eV of this program's on average (1.0% of their mean size), and 0.04 eV at worst."], "outcome": "The top is a saddle that was converged on DFT's forces, with a negative curvature along its mode. DFT relaxations from its two sides gave the structures before and after it. Those could stop at 0.05 eV/Å, so either may be a shelf and no true minimum.", "top_above_the_reactants_eV": {"covered": {"rev-vdW-DF2": 1.06, "r²SCAN+rVV10": 0.98, "optB88-vdW": 0.95, "RPBE": 2.25, "range": "1.30 eV, 99% of their mean size (0.11 eV without RPBE)"}, "clean": {"rev-vdW-DF2": 0.78, "r²SCAN+rVV10": 0.84, "optB88-vdW": 0.83, "RPBE": 0.84}}, "top_above_the_free_molecule_eV": {"covered": {"rev-vdW-DF2": -0.66, "optB88-vdW": -1.15, "RPBE": 2.32, "range": "3.47 eV, 252% of their mean size (0.49 eV without RPBE)", "signs": "differ, but only by RPBE's"}, "clean": {"rev-vdW-DF2": -3.57, "optB88-vdW": -3.6, "RPBE": 0.58}}, "rise_of_the_top_from_the_clean_face_eV": {"rev-vdW-DF2": 2.92, "optB88-vdW": 2.45, "RPBE": 1.73, "range": "1.19 eV, 50% of their mean size (0.47 eV without RPBE)", "signs": "agree"}, "rates": {"about": "By transition-state theory, at kT/h over the highest in free energy of the top and the two sides, with no tunnelling, diffusion or count of equivalent paths. Where two fragments meet, a constant is per site, and is to be multiplied by both coverages. The adsorbate's atoms vibrate harmonically on a rigid slab, with imaginary modes and those under 50 cm⁻¹ raised to that, which understates the entropy of what is loosely bound. They leave out the layer's own vibrations and the entropy of its arrangements. The products apart have no energy here, so no rise to them is counted.", "°C": [200, 300, 400], "forward": {"rev-vdW-DF2_zero_point_change_to_the_top_eV": -0.14, "rev-vdW-DF2_prefactor_over_the_top_at_300_°C_per_s": "2.2e+11", "log10_rate_constant_per_s": {"rev-vdW-DF2": [1.5, 3.2, 4.5], "r²SCAN+rVV10": [2.3, 3.9, 5.0], "optB88-vdW": [2.7, 4.2, 5.3], "RPBE": [-11.1, -7.2, -4.4], "range": [13.8, 11.4, 9.7], "range_without_RPBE": [1.2, 1.0, 0.8]}}, "from_the_gas": {"about": "Of an ideal gas that is trapped at every collision, and then either leaves or takes this step, on 15 sites a nm². It assumes a free way to where the path begins, which may be a ready hole in the layer, so the real chance may be orders of magnitude lower.", "collisions_per_site_and_s_at_10_Pa": [4400.0, 4000.0, 3700.0], "log10_chance_per_collision_if_the_way_in_is_free": {"rev-vdW-DF2": [-0.9, -2.1, -2.9], "optB88-vdW": [0.0, 0.0, -0.1], "RPBE": [-32.5, -28.2, -25.1], "range": [32.5, 28.2, 25.0], "range_without_RPBE": [0.9, 2.1, 2.8]}}}, "in_rev-vdW-DF2": {"apart": {"Co(iPr-amd)2*": "it lies clear of the slab"}, "along_the_path": {"before": {"eV_against_the_top_on_the_structures_mesh": -0.37, "parting_C19–H20_Å": 1.17, "bonded": "no bond to the slab; Co to a spectator's Cl"}, "top": {"eV_against_the_top_on_the_structures_mesh": 0.0, "parting_C19–H20_Å": 1.76, "bonded": "H to 1 Co; Co to a spectator's Cl"}, "after": {"eV_against_the_top_on_the_structures_mesh": -0.14, "parting_C19–H20_Å": 2.64, "bonded": "H to 1 Co; Co to a spectator's Cl"}}, "at_the_top": {"bonds_to_the_slab_Å": {"H20–Co(s)": [1.57]}, "own_bonds_Å": {"C2–C6": 1.49, "Co1–N7": 1.91, "C6–N7": 1.31, "N7–C8": 1.46, "C8–C10": 1.53, "C8–C14": 1.53, "Co1–N18": 2.0, "C6–N18": 1.38, "N18–C19": 1.34, "C19–C21": 1.51, "C19–C25": 1.49, "C29–C33": 1.5, "Co1–N34": 1.93, "C33–N34": 1.33, "N34–C35": 1.46, "C35–C37": 1.53, "C35–C41": 1.53, "Co1–N45": 1.91, "C33–N45": 1.35, "N45–C46": 1.47, "C46–C48": 1.54, "C46–C52": 1.53}, "bader_charge_e": 0.78, "bader_charges_e": {"Co1": 1.09, "C2": 0.01, "C6": 0.97, "N7": -1.11, "C8": 0.36, "C10": 0.03, "C14": 0.02, "N18": -1.15, "C19": 0.54, "C21": 0.01, "C25": 0.04, "C29": 0.02, "C33": 1.01, "N34": -1.1, "C35": 0.38, "C37": 0.03, "C41": 0.03, "N45": -1.09, "C46": 0.36, "C48": 0.02, "C52": 0.02}, "work_function_eV": {"the_layer_alone": 5.61, "with_it": 4.04}, "moment_of_the_cell_μB": 1.41, "wavenumbers_cm-1": "268i 41 43 50 54 61 69 72 78 82 91 100 116 127 132 137 146 157 162 172 176 180 194 202 206 215 227 231 245 252 272 279 285 292 297 310 328 331 352 368 369 384 403 412 428 446 465 472 491 519 537 542 563 615 632 668 697 778 785 808 815 860 868 898 900 904 911 912 926 926 934 935 970 980 991 998 1004 1008 1049 1079 1099 1108 1111 1114 1137 1138 1155 1165 1176 1229 1284 1292 1305 1311 1319 1326 1326 1336 1341 1342 1347 1348 1353 1353 1356 1362 1368 1369 1401 1406 1409 1417 1421 1424 1428 1430 1431 1434 1434 1436 1439 1442 1444 1448 1452 1455 1457 1462 1463 1501 1533 1584 2912 2923 2928 2931 2941 2947 2949 2951 2953 2959 2970 2989 2989 3001 3003 3007 3008 3012 3013 3015 3020 3020 3025 3026 3027 3028 3033 3039 3054 3062 3063 3069 3105", "to_the_nearest_spectators_Å": ["Co1–Cl(l) 2.45", "H24–Cl(l) 2.60", "H4–Cl(l) 2.75"], "structure_Å": "Co1 0.00 0.00 4.29; C2 -3.76 -0.90 3.69; H3 -4.51 -0.43 4.34; H4 -3.88 -1.98 3.74; H5 -3.99 -0.59 2.65; C6 -2.37 -0.49 4.04; N7 -1.44 -1.23 4.58; C8 -1.56 -2.60 5.08; H9 -0.59 -2.79 5.55; C10 -2.62 -2.74 6.17; H11 -2.54 -3.73 6.63; H12 -2.47 -1.98 6.95; H13 -3.64 -2.64 5.78; C14 -1.71 -3.61 3.94; H15 -0.98 -3.43 3.14; H16 -1.55 -4.63 4.33; H17 -2.71 -3.59 3.49; N18 -1.77 0.71 3.72; C19 -2.39 1.80 3.23; H20 -2.67 1.49 1.52; C21 -3.84 2.12 3.53; H22 -4.56 1.41 3.11; H23 -3.98 2.14 4.63; H24 -4.09 3.11 3.13; C25 -1.52 2.99 2.98; H26 -1.37 3.53 3.93; H27 -0.55 2.69 2.58; H28 -2.01 3.68 2.29; C29 3.42 0.76 5.97; H30 4.12 1.23 5.27; H31 3.26 1.47 6.80; H32 3.86 -0.15 6.37; C33 2.12 0.47 5.28; N34 1.60 -0.74 5.08; C35 2.29 -1.99 5.42; H36 3.37 -1.77 5.38; C37 1.94 -2.42 6.85; H38 2.19 -1.63 7.58; H39 2.51 -3.33 7.12; H40 0.87 -2.64 6.96; C41 2.05 -3.10 4.41; H42 0.99 -3.39 4.34; H43 2.38 -2.80 3.41; H44 2.62 -3.99 4.71; N45 1.27 1.36 4.73; C46 1.24 2.81 4.93; H47 0.74 3.22 4.04; C48 2.60 3.54 4.98; H49 3.10 3.44 5.96; H50 3.28 3.19 4.20; H51 2.42 4.60 4.80; C52 0.39 3.16 6.15; H53 0.87 2.80 7.08; H54 -0.60 2.69 6.09; H55 0.26 4.25 6.23; Co(s) -2.74 1.59 -0.04; Cl(l) 0.62 -1.07 2.17; Cl(l) -5.72 4.90 2.18; Cl(l) -5.66 -2.98 1.89"}}, "notes": ["Each method takes the free molecule at its own lowest spin, with 1 unpaired electron in rev-vdW-DF2, but 3 in r²SCAN+rVV10 and 3 in RPBE. On the surface they all began from rev-vdW-DF2's spin, so one that favours another may bind it too weakly, by up to several tenths of an eV.", "Co(iPr-amd)2* is bound differently on the clean face (Co to 3 Co and 2 Si; N to 1 Si (×2); N to 1 Co (×2)), so the two faces' values are of unlike states.", "The two faces' tops are bound in unlike ways, so their difference includes a change of path."], "doubts": ["The barrier to getting through the layer from the gas has no estimate here, and may be what limits this step.", "Some of these results are doubtful; see the notes after them."], "notes_on_the_results": {"doubts": ["Co(iPr-amd)2* has a moment, but r²SCAN+rVV10 would make the whole slab a magnet. So that method ran without spin, and its energy includes rev-vdW-DF2's change with spin, of -0.28 eV.", "Co(iPr-amd)2* has no bond to the surface, but a Bader charge of +0.52 e in rev-vdW-DF2. The energy of such a transfer of charge depends on the cell's area, and these functionals tend to overstate it.", "Co(iPr-amd)2* on the clean face has a moment, but r²SCAN+rVV10 would make the whole slab a magnet. So that method ran without spin, and its energy includes rev-vdW-DF2's change with spin, of -0.08 eV.", "The top has a moment, but r²SCAN+rVV10 would make the whole slab a magnet. So that method ran without spin, and its energy includes rev-vdW-DF2's change with spin, of -0.26 eV.", "The clean face's top has a moment, but r²SCAN+rVV10 would make the whole slab a magnet. So that method ran without spin, and its energy includes rev-vdW-DF2's change with spin, of -0.00 eV."]}, "run_times": ["a search for a fragment's layers with the learned potential PET-MAD (152 atoms): 6,152 s on 16 vCPUs (AMD EPYC).", "anneals by molecular dynamics, and relaxations with a learned potential, and not DFT (136 atoms): 141 s on one shared H100.", "relaxations with a learned potential, and not DFT (136 atoms): 2 s on one shared H100.", "rev-vdW-DF2 relaxation of a slab in our DFT code, 4 runs (136 atoms): 113 to 160 s each on 16 vCPUs (AMD EPYC, Intel Xeon).", "rev-vdW-DF2 single point on a slab in our DFT code, with a search for lower electronic states, 5 runs (136 to 191 atoms): 130 to 4,014 s each on 16 vCPUs (AMD EPYC, Intel Xeon).", "a search for a fragment's poses with the learned potential PET-MAD (183 atoms): 3,096 s on 16 vCPUs (AMD EPYC).", "a search for a step's saddles with the learned potential PET-MAD, 2 runs (183 to 191 atoms): 3,241 to 7,289 s each on 16 vCPUs (AMD EPYC, Intel Xeon).", "a search for a fragment's poses among spectators with the learned potential PET-MAD (191 atoms): 3,308 s on 16 vCPUs (AMD EPYC).", "rev-vdW-DF2 search for a saddle and its ends in our DFT code, with the learned potential PET-MAD choosing the steps (191 atoms): 9,588 s on 16 vCPUs (Intel Xeon).", "r²SCAN+rVV10 single point on a slab in our DFT code, with a search for lower electronic states, 2 runs (136 to 191 atoms): 246 to 726 s each on 16 vCPUs (Intel Xeon).", "optB88-vdW single point on a slab in our DFT code, with a search for lower electronic states, 2 runs (136 to 191 atoms): 56 to 1,221 s each on 16 vCPUs (AMD EPYC).", "RPBE single point on a slab in our DFT code, with a search for lower electronic states, 2 runs (136 to 191 atoms): 40 to 704 s each on 16 vCPUs (AMD EPYC).", "rev-vdW-DF2 force constants of an adsorbate by finite differences in our DFT code, 10 runs (191 atoms): 1,406 to 2,139 s each on 16 vCPUs (AMD EPYC)."]}